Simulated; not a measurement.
{"formula": "CoSbS3", "space_group": "Pnma", "property": "point defect", "of": {"defect": "interstitial H"}, "method": {"name": "DD-RSH-CAM supercell at one k-point, with the atoms held where r²SCAN left them after a search in PBEsol, and corrected for its size", "program": "VASP 6.6.1, with our DFT code for the band gap and the permittivities, our DFT code for the step to the valence-band top, and pydefect 0.10.1 for the correction", "known_error": "This sort of defect wasn't checked systematically, but donors' levels deeper than 0.1 eV were 0.4 eV from measured ones on average, and anion vacancies' 0.2 eV. Any check of this hybrid's levels against measurement, here or in the notes, used r²SCAN's step from the supercell's highest filled level to the valence-band top. None was repeated with the hybrid's own step, which is used here. That step is calculated in our DFT code, and is taken to be the same in VASP."}, "notes": ["Charges from +1 to −1 were calculated, in a supercell of 80 atoms whose images lie 11.1 Å apart. There, at one mean-value k-point, away from Γ, VASP relaxed twelve defect structures with PBEsol, and then, with r²SCAN, the best at each charge that the defect held. A relaxation stops, often at its first step in the second functional, once it is predicted to gain under 4 meV more in the first or 8 meV in the second, and that gain is counted. One that runs out of steps may have up to 50 meV left. The size correction (after Kumagai and Oba) uses a static permittivity of 19 to 62 by axis.", "Only its likeliest places were calculated, so a lower one may have been missed. Only the nearest neighbours are listed, so longer bonds may be left out."], "caution": "The crystal's structure or ground state is in some doubt; see the notes after the results.", "values": {"host_band_gap_eV": 1.11, "stable_charges": [1, 0], "transition_levels": [{"charges": "+1/0", "above_valence_band_eV": 0.19, "below_conduction_band_eV": 0.91}]}, "structure": {"cell": {"a": 8.502, "b": 3.537, "c": 12.551}, "sites": [["Co", "4c", 0.1565, 0.25, 0.0463], ["Sb", "4c", 0.0191, 0.25, 0.6653], ["S", "4c", 0.1831, 0.25, 0.4925], ["S", "4c", 0.2813, 0.25, 0.2067], ["S", "4c", 0.4991, 0.25, 0.5969]], "relaxed_in": "r²SCAN", "starting_structure": "a calculated one from the Alexandria database"}, "ground_state": {"method": "r²SCAN", "program": "our DFT code", "energy_above_hull_meV_per_atom": 36, "magnetic_order": "none"}, "notes_on_the_results": {"notes": ["VASP then ran DD-RSH-CAM on three of the defect's structures and on the perfect cell, with the atoms held. Those are the states that were stable in r²SCAN or might become so, and the hybrid hasn't tested any other charge. The valence-band top is the perfect cell's highest level, moved by DD-RSH-CAM's own step from its k-point to the true top, and the gap of 1.1 eV is DD-RSH-CAM's by our DFT code. These values leave out spin–orbit coupling, which hardly changes the ground state's gap. The step from the perfect cell's highest filled level to the valence-band top is 0.18 eV, by two DD-RSH-CAM runs in our DFT code on r²SCAN's structures: the perfect supercell at its one k-point, and the crystal's own cell on a k-mesh. Having only one k-point shifts that level, usually downwards through the exact exchange, and counting the step from it cancels that error. DD-RSH-CAM's share of exact exchange falls from 100% at short range to 6% at long range, which is the inverse of the crystal's electronic permittivity, and is half way between at 0.4 Å. Where a band edge is made of d levels whose shell isn't full, DD-RSH-CAM's gap can be far too wide: by 1 to 3 eV in the monoxides from MnO to NiO (Liu et al., 2020, J. Phys.: Condens. Matter 32, 015502). In our tests it is 0.7 eV too wide in TiO₂, whose shell is empty, and in LiCoO₂, whose cobalt has no moment, it is 6.5 eV where HSE06 gives 4.2.", "As the Fermi level rises through the gap, the defect's charge goes from +1 to 0. (+1/0) lies 0.19 eV above the valence-band top and 0.91 eV below the conduction-band bottom. No negative state was found to be stable in the gap.", "At a charge of +1, it has 1 S at 1.34 Å. At a charge of 0, with one unpaired electron and 54% of the atoms' spin on one Co, it has 1 S at 1.40 Å.", "The remaining notes are on the crystal's structure and ground state.", "In r²SCAN, a gap as narrow as this crystal's is often half the real one, or less."]}, "run_times": {"this_property": ["Our DFT code, r²SCAN DFPT permittivity and Born charges with their ground state (20 atoms, 60 k-points, further k-points of its own for the field's response): 1.9 min on 16 vCPUs (Intel Xeon).", "Our DFT code, RPA@r²SCAN dielectric matrix at one q-point with its ground state (20 atoms, 3 k-points, 1,575 empty bands, 150 eV screening cutoff): 82 s on 16 vCPUs (Intel Xeon).", "Our DFT code, DD-RSH-CAM single point (20 atoms, 48 k-points): 3.6 min on 32 vCPUs (Intel Xeon).", "Our DFT code, DD-RSH-CAM's screened stand-in single point with band energies (20 atoms, 48 k-points, bands at 5 k-points): 4.7 min on 32 vCPUs (Intel Xeon).", "Our DFT code, r²SCAN single point (20 atoms, 32 k-points): 16 s on 4 vCPUs (Intel Xeon).", "Our DFT code, r²SCAN single point (20 atoms, 165 k-points): 17 s on 16 vCPUs (Intel Xeon).", "Our DFT code, HSE06 single point with band energies (20 atoms, 48 k-points, bands at 5 k-points): 94 s on 32 vCPUs (AMD EPYC).", "Our DFT code, r²SCAN single point with band energies (20 atoms, 64 k-points, bands at 4 k-points): 33 s on 4 vCPUs (Intel Xeon).", "Our DFT code, r²SCAN DFPT Γ-point phonons, permittivity and Born charges with their ground state (20 atoms, 60 k-points, further k-points of its own for the field's response): 5.7 min on 16 vCPUs (Intel Xeon).", "Our DFT code, r²SCAN DFPT Γ-point phonons with their ground state (20 atoms, 240 k-points): 4.7 min on 16 vCPUs (Intel Xeon).", "pydefect, finite-size charge corrections, 14 runs: 2 to 3 s each on 4 vCPUs, summing to 31 s.", "Our DFT code, DD-RSH-CAM single point of the perfect supercell for the step to the valence-band top (80 atoms, 1 k-point): 2.2 min on 16 vCPUs (Intel Xeon).", "Our DFT code, DD-RSH-CAM single point with band edges for the step to the valence-band top (20 atoms, 42 k-points): 61 s on 16 vCPUs (Intel Xeon).", "Its runs, timed or not, include those on the perfect crystal, and the semilocal search for the defect's structures."]}}